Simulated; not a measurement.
{"formula": "MoTeO6", "space_group": "R-3", "property": "point defect", "of": {"defect": "C on O's site"}, "method": {"name": "r²SCAN supercell at one k-point, searched from several starting structures in PBEsol, corrected for its size, and set against HSE06's band edges", "program": "VASP 6.6.1, with our DFT code for the band edges and the permittivity, and pydefect 0.10.1 for the correction", "known_error": "Twenty-four acceptors' levels were 0.26 eV from measured ones on average, and mostly too deep; formation energies were 0.5 eV off for Schottky and Frenkel pairs, nearly all in halides, and a like calculation of neutral oxygen vacancies was 0.8 eV off."}, "notes": ["Charges from +4 to −2 were calculated, in a supercell of 64 atoms whose images lie 10.1 Å apart. There, at one mean-value k-point, away from Γ, VASP relaxed 24 defect structures with PBEsol, and then, with r²SCAN, the best at each charge that the defect held. A relaxation stops, often at its first step in the second functional, once it is predicted to gain under 4 meV more in the first or 8 meV in the second, and that gain is counted. One that runs out of steps may have up to 50 meV left. The size correction (after Kumagai and Oba) uses a static permittivity of 50 to 61 by axis.", "The remaining notes are on the crystal's structure and ground state.", "The gap in r²SCAN is typically 20 to 30% too narrow, by our tests."], "caution": "Some of these results are doubtful; see the notes after them.", "values": {"stable_charges": null, "transition_levels": null, "formation_energy_with_fermi_level_at_valence_band_top_eV": null, "formation_energy_with_fermi_level_in_mid_gap_eV": null}, "structure": {"cell": {"a": 5.05, "c": 13.12}, "sites": [["Mo", "3a", 0, 0, 0], ["Te", "3b", 0, 0, 0.5], ["O", "18f", -0.0002, 0.3927, 0.2506]], "relaxed_in": "r²SCAN", "starting_structure": "a calculated one from the Alexandria database"}, "ground_state": {"method": "r²SCAN", "program": "our DFT code", "energy_above_hull_meV_per_atom": 56, "magnetic_order": "none"}, "notes_on_the_results": {"notes": ["The band edges are HSE06's, by our DFT code, 2.9 eV apart. Aligned by the mean electrostatic potential, HSE06's valence-band top lies 0.76 eV below r²SCAN's, and its conduction-band bottom 0.16 eV above r²SCAN's, whose gap is 1.95 eV with the supercell's settings. These values leave out spin–orbit coupling, which hardly changes the ground state's gap. Unless it is said below, a deep level stays put while those edges move, so its depth changes by that edge's shift.", "The defect's levels aren't settled, since at a charge of −2 the whole cell rearranged. Started from the same rearrangement, the perfect supercell gains nothing that matters in PBEsol, so the rearrangement is the defect's own, and reaches too far for this cell.", "The study goes on without counting those runs of the defect, so none of the numbers below is settled. As the Fermi level rises through the gap, the defect's charge goes from +4 to +3, then +2, then 0. (+4/+3) lies 0.75 eV above the valence-band top and 2.12 eV below the conduction-band bottom. (+3/+2) lies 2.10 eV above the valence-band top and 0.78 eV below the conduction-band bottom. (+2/0) lies 2.43 eV above the valence-band top and 0.44 eV below the conduction-band bottom. It takes more than one electron at once (negative U), and there the charge +1 lies 0.43 eV higher by a hydrogen-like estimate.", "At a charge of 0, it has 3 O at 1.28 Å, where O had 1 Mo at 1.90 Å and 1 Te at 1.91 Å (of which 1 Mo is now 4.68 Å away and 1 Te is now 3.26 Å away), and lies 2.9 Å off the site, and one O atom has moved 1.1 Å towards the defect's site. At a charge of +2, it has 3 O at 1.27 to 1.30 Å, where O had 1 Mo at 1.90 Å and 1 Te at 1.91 Å (of which 1 Mo is now 4.85 Å away and 1 Te is now 3.21 Å away), and lies 2.9 Å off the site. At a charge of +3, with one unpaired electron and 35% of the atoms' spin on one Te and two Mo, it has 3 O at 1.27 to 1.31 Å, where O had 1 Mo at 1.90 Å and 1 Te at 1.91 Å (of which 1 Mo is now 4.90 Å away and 1 Te is now 3.24 Å away), and lies 2.9 Å off the site. At a charge of +4, it has 2 O at 1.16 to 1.20 Å, where O had 1 Mo at 1.90 Å and 1 Te at 1.91 Å (of which 1 Mo is now 3.01 Å away and 1 Te is now 3.12 Å away), and lies 2.6 Å off the site, and one O atom has moved 0.9 Å off its site.", "Formation energy, not settled: 1.28 eV with the Fermi level in mid-gap (−3.78 eV at the valence-band top and 3.93 eV at the conduction-band bottom), with chemical potentials, counted from the elements at 0 K, of −3.20 eV for C and −0.45 eV for O, in equilibrium with solid TeO₃ from the Materials Project, solid CO₂ from the Materials Project and solid Te₂O₅ from the Materials Project. By these energies the crystal can't form from O₂ at 1000 K and 1 bar (−1.10 eV for O), so, of the growths that its competing phases allow, the one that needs the least of that gas is taken, whether or not it is the best. Where the energy is below zero, the defect would form until it had moved the Fermi level. These energies put the crystal 56 meV per atom above its competing phases of other formulas, so it is taken as level with them, which narrows the chemical potentials' range or fixes them.", "At a charge of +2 the defect can capture a hole from the valence-band top, which frees 2.10 eV. Its luminescence isn't settled, since its levels aren't, so these numbers are only for information. The atoms then move, by 2.6 amu^½ Å in mass-weighted distance, and give 0.84 eV to phonons, so the emission peaks at 1.26 eV. Of that relaxation, 0.29 eV is the correction for the cell's size, mostly for the ions' polarisation beyond it. The motion and its forces are only those within the cell. By the forces that set off that motion, the phonons' mean energy is 65 meV, and so the Huang–Rhys factor is 13. That makes the band 0.55 eV wide at half its height in the cold, and 0.60 eV at 300 K. The two states' parabolas cross 0.47 eV up, which is the classical barrier to capture without light. Any error in HSE06's gap passes into these energies.", "At a charge of −2 at least one starting structure didn't settle, or rearranged the whole cell, and is left out.", "These further numbers aren't settled. Another state at a charge of −2 isn't counted, since the whole cell rearranged. If it is counted, then by r²SCAN's own states, at +4, +3, +2, +1, 0 and −2, (0/−2) lies 0.04 eV below the conduction-band bottom.", "No charge more positive than +4 was calculated, though it may reach one, so a level may be missing, and the formation energy too high. At a charge of 0, +2, +3 and +4 it has moved so far that it is really an interstitial beside a vacancy. Only the nearest neighbours are listed, so longer bonds may be left out."]}, "run_times": {"this_property": ["Our DFT code, r²SCAN single point (8 atoms, 98 k-points): 6 s on 4 vCPUs (Intel Xeon).", "Our DFT code, HSE06 single point with band energies (8 atoms, 98 k-points, bands at 3 k-points): 28 s on 16 vCPUs (Intel Xeon).", "Our DFT code, r²SCAN single point with band energies (8 atoms, 6×6×6 k-mesh, bands at 4 k-points): 7 s on 4 vCPUs (Intel Xeon).", "Our DFT code, r²SCAN DFPT Γ-point phonons, permittivity and Born charges with their ground state (8 atoms, 162 k-points, further k-points of its own for the field's response): 69 s on 16 vCPUs (Intel Xeon).", "pydefect, finite-size charge corrections, 28 runs: 2 to 3 s each on 4 vCPUs, summing to 61 s.", "Its runs, timed or not, include those on the perfect crystal, and any on an element, but not those behind its hull of competing phases."]}}